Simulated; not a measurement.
{"formula": "C16H16BLiO20", "space_group": "I-4", "property": "band gap", "method": {"name": "HSE06, without phonons or spin–orbit coupling, but for the values that name the coupling", "program": "dft", "known_error": "In our tests on crystals of molecules or rare-gas atoms, HSE06's gap was 2 to 4.6 eV narrower than our G₀W₀'s and 3.8 narrower than one measured band gap, though 0.3 above one edge of absorption."}, "notes": ["Coordinates of k are in the reciprocal axes of the conventional cell."], "structure": {"cell": {"a": 10.052, "c": 10.541}, "sites": [["Li", "2a", 0, 0, 0], ["H", "8g", 0.0468, 0.1779, 0.2974], ["H", "8g", 0.0798, 0.8376, 0.6126], ["H", "8g", 0.0755, 0.6945, 0.7929], ["H", "8g", 0.19, 0.8002, 0.8757], ["B", "2c", 0, 0.5, 0.25], ["C", "8g", 0.0552, 0.5526, 0.4541], ["C", "8g", 0.1498, 0.166, 0.326], ["C", "8g", 0.168, 0.8003, 0.1484], ["C", "8g", 0.1662, 0.753, 0.7858], ["O", "8g", 0.0839, 0.5808, 0.3343], ["O", "8g", 0.0767, 0.8602, 0.0996], ["O", "8g", 0.1059, 0.6003, 0.5466], ["O", "8g", 0.1623, 0.226, 0.7447], ["O", "8g", 0.1875, 0.2828, 0.3982]], "relaxed_in": "r²SCAN+rVV10", "starting_structure": "a measured one from the Crystallography Open Database"}, "values": {"band_gap_eV": 5.46, "gap_type": "direct", "valence_top_at": "zone-boundary point k = (0.5, 0.5, 0)", "conduction_bottom_at": "zone-boundary point k = (0.5, 0.5, 0)", "least_direct_gap_eV": 5.46, "band_gap_with_spin_orbit_eV": 5.46}, "ground_state": {"method": "r²SCAN+rVV10", "program": "dft", "energy_above_hull_meV_per_atom": 187, "band_gap_eV": 4.07, "magnetic_order": "none"}, "notes_on_the_results": {"notes": ["The conduction bands are as low at Γ, to within 0.01 eV.", "Spin–orbit coupling doesn't change the gap in r²SCAN on this structure, and so is taken not to change HSE06's.", "The remaining notes are on the crystal's structure and ground state.", "Its volume ends 6% smaller than in the measured structure from which it began. The calculation leaves out thermal and zero-point expansion."]}, "run_times": {"this_property": ["HSE06 single point with band energies (54 atoms, 16 k-points, bands at 2 k-points): 35 s on 16 vCPUs (AMD EPYC).", "r²SCAN single point (54 atoms, 3×3×3 k-mesh): 18 s on 4 vCPUs (AMD EPYC).", "r²SCAN single point (54 atoms, 72 k-points): 17 s on 16 vCPUs (AMD EPYC).", "r²SCAN single point with band energies, 2 runs (54 atoms, 3×3×3 k-mesh): 14 s (bands at 11 k-points) and 16 s (bands at 27 k-points) on 16 vCPUs (AMD EPYC).", "r²SCAN+SOC single point with band energies (54 atoms, 3×3×3 k-mesh, with a search for the band edges over many further k-points): 88 s on 16 vCPUs (AMD EPYC).", "Together these used 47 vCPU-minutes.", "Of these, the runs added for a study of the band edges with spin–orbit coupling (methods run: r²SCAN, r²SCAN+SOC) used 37 vCPU-minutes.", "A calculation may also rest on runs that weren't added for it."]}}